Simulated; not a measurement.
{"formula": "PbBi4S7", "space_group": "Cm", "property": "spin–orbit splittings at the band edges", "method": {"name": "r²SCAN with spin–orbit coupling", "program": "dft", "known_error": "In our tests on 11 semiconductors with no atom heavier than tellurium, r²SCAN's split-off energies were typically 5% under the measured ones (in Carrier and Wei, arXiv:cond-mat/0403409), while its gaps are usually too narrow, and its spin splittings have had only one test against measurement (Sakano et al., arXiv:1205.3005)."}, "notes": ["The bands, and so the gap, were made self-consistent with spin–orbit coupling, with no atom moved.", "Coordinates of k are in the reciprocal axes of the conventional cell.", "The remaining notes are on the crystal's structure and ground state.", "The ground state's two gaps alone don't show whether spin–orbit coupling has inverted the bands.", "Without spin–orbit coupling, the gap in r²SCAN+rVV10 of a compound of Pb, Bi or Po can be far wider than the real one, as it is in PbTe and Bi₂Te₃.", "With spin–orbit coupling a gap in r²SCAN+rVV10 is usually too narrow, unless the bands are inverted, so it needn't be nearer the real one than the gap without."], "caution": "Some of these results are doubtful; see the notes after them.", "values": {"r²SCAN_gap_without_the_coupling_eV": 1.21, "r²SCAN_gap_with_the_coupling_eV": 0.53, "valence_top_at": "near k = (1, 0.01, 0)", "conduction_bottom_at": "near k = (1.02, 0, −0.29)", "valence_spin_splitting_meV": 14, "valence_spin_splitting_coefficient_α_eV_Å": 0.32, "conduction_spin_splitting_meV": 160, "conduction_spin_splitting_coefficient_α_eV_Å": 0.82}, "structure": {"cell": {"a": 13.306, "b": 4.003, "c": 12.08, "beta": 105.25}, "sites": [["Pb", "2a", 0, 0, 0], ["Bi", "2a", 0.222, 0, 0.7751], ["Bi", "2a", 0.3345, 0, 0.2129], ["Bi", "2a", 0.4632, 0, 0.6362], ["Bi", "2a", 0.6427, 0, 0.3686], ["S", "2a", 0.0735, 0, 0.5596], ["S", "2a", 0.2888, 0, 0.4284], ["S", "2a", 0.3529, 0, 0.9938], ["S", "2a", 0.6077, 0, 0.8425], ["S", "2a", 0.6843, 0, 0.1635], ["S", "2a", 0.8628, 0, 0.7359], ["S", "2a", 0.9948, 0, 0.2465]], "relaxed_in": "r²SCAN+rVV10", "starting_structure": "a calculated one from the Materials Project"}, "ground_state": {"method": "r²SCAN+rVV10", "program": "dft", "energy_above_hull_meV_per_atom": 8, "magnetic_order": "none"}, "notes_on_the_results": {"notes": ["In so narrow a gap the coupling may have inverted the bands, which this calculation doesn't check.", "Without the coupling, neither edge is a threefold level that lies clear of the other bands, so no split-off energy is given.", "Spins at the valence edge: the band's two branches lie 14 meV apart. The edge lies 0.022 Å⁻¹ from the zone-boundary point k = (1, 0, 0), where time reversal makes them meet, and 3.0 meV higher than the band there. Near that point they part by 2αk, with a linear coefficient α of 0.32 eV Å along [0 1 0], 0.27 along [2 0 −1], and next to nothing at right angles to both. The spins circle round the point at right angles to k, in Rashba's pattern. Their component along any one axis makes up at most 58% of their squared length, with each direction of k weighted by its splitting squared. Rashba's pattern makes up 99% of the spins' squared length, with the same weights.", "Spins at the conduction edge: the band's two branches lie 157 meV apart. The edge lies 0.115 Å⁻¹ from the zone-boundary point k = (1, 0, −0.5), where time reversal makes them meet, and 32 meV lower than the band there. Near that point they part by 2αk, with a linear coefficient α of 0.82 eV Å roughly along [0 0 1], 0.40 along [0 1 0], and next to nothing at right angles to both. The spins keep mostly to one axis, along [0 1 0]. Their component along it makes up 98% of their squared length, with each direction of k weighted by its splitting squared. But the spin–orbit field that splits the branches keeps less to one axis than the spins do, since they follow it more fully along some axes than along others. The field's share, which is the largest α² over the sum of α² along α's three principal axes, is 81%, and counts as the overall share. Rashba's pattern makes up 48% of the spins' squared length, with the same weights.", "The remaining notes are on the crystal's structure and ground state.", "Learned potentials relaxed some other structures of this formula and put them higher, and DFT didn't calculate them, so one may still be lower."]}, "run_times": {"this_property": ["r²SCAN single point, 2 runs (12 atoms): 23 s (120 k-points) and 26 s (36 k-points) on 4 vCPUs (Intel Xeon).", "r²SCAN single point with band energies (12 atoms, 36 k-points, bands at 70 k-points): 17 s on 16 vCPUs (Intel Xeon).", "r²SCAN single point with band energies, 2 runs (12 atoms, 36 k-points): 16 s (bands at 15 k-points) and 22 s (bands at 26 k-points) on 4 vCPUs (Intel Xeon).", "r²SCAN+SOC single point with band energies (12 atoms, 36 k-points, with a search for the band edges over many further k-points): 54 s on 16 vCPUs (Intel Xeon).", "Together these used 25 vCPU-minutes."]}}